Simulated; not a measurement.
{"material": "amorphous Al₂Zr₂O₇ on monolayer WS₂", "family": "amorphous insulators on monolayer channels", "design": {"channel": "WS2", "host": "Al", "guest": "Zr", "share": 0.5, "nitrogen": 0}, "what": "one periodic stack of amorphous Al₂Zr₂O₇ and monolayer WS₂, with two interfaces", "formula": "Al22W12Zr22H8O81S24", "method": "A stack is periodic, with one perfect trigonal prismatic sheet of 12 formula units between the two faces of a film of the insulator. The film was melted and quenched alone by the learned potential PET-MAD, with every mass set to 25 u, and four hydrogens on each face, which extra anions balance (two H₂O in an oxide). Restraints kept it within 21 Å, the anions apart, and each hydrogen on an anion near its face. That potential, with D3's dispersion, laid the sheet on the film and set the stack's height. Then r²SCAN+rVV10 relaxed its atoms for up to about eight steps at Γ, and r²SCAN at one other k-point lined up the sheet and the film's middle by the potentials at their atoms. The insulator's edges are medians over 6 cells of the glass alone, which PET-MAD quenched and r²SCAN relaxed. They are from PBE0 with 1/ε∞ of exact exchange, in one snapshot of PET-MAD's zero-point and 300 K vibrations. The sheet is cut from the 2H crystal, as r²SCAN+rVV10 relaxes that. Its edges are the free sheet's in HSE06, each moved as spin–orbit coupling moves r²SCAN's. The code is our DFT code, but for the crystal, the spin–orbit shifts and the glass's ε∞, which are VASP's.", "check_against_measurements": {"summary": "This method failed its check, against 20 barriers for holes by photoemission on MoS₂ and WS₂ of one or more layers. A change of insulator was 1.31 eV off (root mean square), where 0.5 was allowed and predicting no change gives 1.28. The values were 1.0 eV off, and the worst, one each of TiO₂ and ZnO, 2.5 eV. Three changes of channel on silica were 0.95 eV off, against 0.57. Six conduction edges by internal photoemission were from 0.4 eV too low to 1.4 eV too high. These figures are from before hydrogen was tethered to the anions in the melt. The channel's gap, which the barrier for electrons subtracts, is unchecked, as are the density, the permittivity and the bonds.", "properties": {}}, "caveats": ["The barriers rest on the dipoles of the film's faces, which the potential and the assumed amount of hydrogen set, and the standard errors leave that out. The potential feels no long-range field, and nothing keeps a film unpolarised. So a stack's barriers are for the film's middle, between faces whose own can differ by 2 eV. An insulator that is grown on a sheet may meet it quite differently, and its screening of the sheet's gap isn't included.", "A stack has a gap if r²SCAN gives it over 0.3 eV at its one k-point. The others are averaged in, and the mean is unsound if they are the majority.", "By our own rule, a cell is partly crystallised if its cations' strongest Bragg peak is over half a perfect crystal's. Glassy ones have 0.15 to 0.4 of it, and some lie between.", "The hybrid's gaps of these glasses can miss those of real films by about 2 eV either way. Silica's is 9.9 eV against a measured 8.9 (Afanas'ev and Stesmans, 2000).", "The quick quench leaves defects in some films, such as molecules of water, or silicon with under four anions."], "against_photoemission": "This very pair wasn't compared. In the check's Al₂O₃ on monolayer WS₂, the barrier for holes is 0.32 eV above one group's measured value. In the check's ZrO₂ on monolayer WS₂, the barrier for holes is 0.57 eV below one group's measured value. This design may miss by another amount.", "this_stack": {"electron_barrier_ev": 1.425, "hole_barrier_ev": 2.819, "r2scan_gap_at_one_k_point_ev": 2.465}, "mean_of_all_stacks": {"electron_barrier_ev": 1.801, "hole_barrier_ev": 2.442, "percent_with_a_gap": 100.0}, "partly_crystallised": false, "strongest_bragg_peak_of_the_cations": 0.218, "closest_pair_across_without_hydrogen": {"atoms": "S–O", "angstrom": 2.89}, "hydrogens_on_no_anion": 0, "oxygens_with_two_or_more_hydrogens": 0, "quench_ps": 15.0, "structure_from_learned_potential": {"lattice_angstrom": [[10.97, 0.0, 0.0], [-5.485, 9.5, 0.0], [0.0, 0.0, 25.481]], "sites_fractional": [["W", 0.1642, 0.6692, 0.063], ["S", 0.8305, 0.3353, 0.0009], ["S", 0.8289, 0.3338, 0.1219], ["W", 0.3306, 0.0024, 0.0634], ["S", 0.9982, 0.6691, 0.0012], ["S", 0.9969, 0.6694, 0.1233], ["W", 0.1636, 0.1687, 0.0631], ["S", 0.8301, 0.8351, 0.0014], ["S", 0.8311, 0.8357, 0.124], ["W", 0.3303, 0.5018, 0.0633], ["S", 0.9977, 0.1689, 0.0013], ["S", 0.9969, 0.1698, 0.1242], ["W", 0.4973, 0.8357, 0.0632], ["S", 0.1648, 0.5031, 0.0018], ["S", 0.1627, 0.5018, 0.1239], ["W", 0.4968, 0.3363, 0.0639], ["S", 0.1655, 0.0031, 0.0016], ["S", 0.1636, 0.0018, 0.1244], ["W", 0.6641, 0.6688, 0.063], ["S", 0.3306, 0.3355, 0.0021], ["S", 0.3294, 0.3355, 0.125], ["W", 0.831, 0.0024, 0.0627], ["S", 0.4971, 0.6686, 0.002], ["S", 0.4975, 0.6691, 0.1243], ["W", 0.6627, 0.1677, 0.0622], ["S", 0.3309, 0.8363, 0.002], ["S", 0.3302, 0.8354, 0.1245], ["W", 0.8306, 0.5027, 0.0622], ["S", 0.4967, 0.1707, 0.0028], ["S", 0.498, 0.1689, 0.1246], ["W", 0.9976, 0.8362, 0.0624], ["S", 0.663, 0.5018, 0.0018], ["S", 0.666, 0.5033, 0.1243], ["W", 0.9977, 0.335, 0.0623], ["S", 0.6635, 0.0017, 0.0014], ["S", 0.6645, 0.0033, 0.1239], ["Al", 0.3241, 0.2003, 0.3006], ["O", 0.0219, 0.3422, 0.893], ["O", 0.3281, 0.858, 0.3478], ["Zr", 0.877, 0.3425, 0.5055], ["O", 0.0621, 0.2306, 0.3798], ["O", 0.0185, 0.9278, 0.3378], ["O", 0.3458, 0.1405, 0.5585], ["O", 0.9222, 0.5207, 0.4631], ["Zr", 0.901, 0.1441, 0.7273], ["Al", 0.3519, 0.2839, 0.5904], ["O", 0.4729, 0.858, 0.5305], ["Al", 0.5702, 0.5443, 0.6316], ["O", 0.9076, 0.6809, 0.3985], ["O", 0.8614, 0.5297, 0.6381], ["O", 0.0596, 0.7338, 0.3111], ["Al", 0.7964, 0.8512, 0.4603], ["O", 0.6606, 0.607, 0.6913], ["Zr", 0.7321, 0.4192, 0.7831], ["O", 0.5261, 0.3765, 0.6137], ["O", 0.3841, 0.0127, 0.4852], ["O", 0.9547, 0.6919, 0.545], ["Al", 0.8224, 0.0816, 0.5622], ["Zr", 0.105, 0.3488, 0.6096], ["Zr", 0.4639, 0.8484, 0.7814], ["O", 0.241, 0.2762, 0.6399], ["O", 0.002, 0.1313, 0.571], ["O", 0.9729, 0.7925, 0.6583], ["Zr", 0.521, 0.5762, 0.7539], ["O", 0.5087, 0.3011, 0.3105], ["Zr", 0.0803, 0.0415, 0.4016], ["Al", 0.4805, 0.1724, 0.732], ["Zr", 0.7204, 0.313, 0.6279], ["Al", 0.9019, 0.7406, 0.3324], ["O", 0.6323, 0.5206, 0.7995], ["Zr", 0.138, 0.9587, 0.6967], ["O", 0.0867, 0.465, 0.5249], ["O", 0.2646, 0.0326, 0.2827], ["O", 0.9608, 0.4817, 0.8023], ["Zr", 0.2667, 0.627, 0.5007], ["O", 0.8462, 0.3464, 0.3161], ["O", 0.1904, 0.9271, 0.4063], ["Al", 0.835, 0.6375, 0.6838], ["O", 0.6115, 0.017, 0.8302], ["Zr", 0.4953, 0.5304, 0.4558], ["O", 0.4358, 0.8292, 0.6271], ["O", 0.1836, 0.1314, 0.4741], ["O", 0.879, 0.6016, 0.744], ["O", 0.1198, 0.8623, 0.7605], ["O", 0.2564, 0.3417, 0.548], ["O", 0.2253, 0.9079, 0.6282], ["O", 0.2296, 0.6706, 0.2554], ["Al", 0.3034, 0.7029, 0.3191], ["Zr", 0.6132, 0.5228, 0.307], ["Al", 0.7705, 0.5733, 0.5452], ["Al", 0.4723, 0.2892, 0.3884], ["O", 0.4721, 0.0025, 0.7283], ["Zr", 0.9921, 0.53, 0.2899], ["O", 0.0712, 0.315, 0.6888], ["O", 0.5371, 0.7167, 0.8147], ["O", 0.6844, 0.0371, 0.3336], ["O", 0.6356, 0.7309, 0.4295], ["Al", 0.6076, 0.966, 0.486], ["O", 0.4787, 0.1261, 0.391], ["O", 0.6845, 0.6513, 0.5815], ["O", 0.0601, 0.088, 0.7199], ["O", 0.9805, 0.2204, 0.4798], ["O", 0.8904, 0.1972, 0.7979], ["Zr", 0.3773, 0.9641, 0.5702], ["Al", 0.9084, 0.1731, 0.4165], ["Zr", 0.0773, 0.6983, 0.6103], ["O", 0.6662, 0.3992, 0.3879], ["O", 0.3459, 0.4079, 0.7426], ["O", 0.5347, 0.9175, 0.4239], ["Al", 0.3268, 0.6666, 0.6631], ["Al", 0.193, 0.9023, 0.3302], ["Zr", 0.095, 0.669, 0.7643], ["O", 0.7317, 0.7389, 0.3306], ["O", 0.2792, 0.2059, 0.3694], ["O", 0.2755, 0.3323, 0.2849], ["O", 0.7305, 0.9061, 0.5133], ["O", 0.8851, 0.2769, 0.5881], ["Al", 0.7845, 0.5252, 0.4289], ["O", 0.4519, 0.6199, 0.5182], ["O", 0.7048, 0.5721, 0.4809], ["Zr", 0.6795, 0.2083, 0.3558], ["O", 0.5263, 0.5295, 0.2401], ["O", 0.2316, 0.7353, 0.4459], ["O", 0.5274, 0.2224, 0.797], ["O", 0.716, 0.1255, 0.5183], ["O", 0.4516, 0.0704, 0.8971], ["O", 0.1644, 0.5256, 0.3368], ["O", 0.967, 0.8796, 0.4653], ["Al", 0.374, 0.9386, 0.415], ["O", 0.2083, 0.7626, 0.5456], ["O", 0.7449, 0.3072, 0.8525], ["O", 0.6427, 0.3231, 0.7084], ["O", 0.2931, 0.4997, 0.4376], ["O", 0.1886, 0.5618, 0.6156], ["O", 0.715, 0.956, 0.6106], ["Zr", 0.5656, 0.7671, 0.5762], ["Al", 0.3509, 0.1542, 0.4891], ["O", 0.9681, 0.4854, 0.2149], ["O", 0.4501, 0.6052, 0.6313], ["Zr", 0.6057, 0.9932, 0.6706], ["O", 0.4368, 0.7094, 0.7226], ["O", 0.4546, 0.3197, 0.4593], ["Al", 0.1101, 0.2041, 0.5149], ["O", 0.4689, 0.468, 0.3752], ["O", 0.321, 0.1533, 0.7099], ["Al", 0.9188, 0.3339, 0.8416], ["O", 0.7978, 0.2428, 0.4222], ["O", 0.2761, 0.7509, 0.8068], ["O", 0.7761, 0.1936, 0.6792], ["O", 0.8453, 0.9896, 0.4117], ["O", 0.8106, 0.5723, 0.2942], ["O", 0.5522, 0.1116, 0.6165], ["O", 0.1762, 0.6792, 0.6943], ["O", 0.7477, 0.3981, 0.5497], ["Zr", 0.0522, 0.7476, 0.4641], ["Zr", 0.6314, 0.8461, 0.3618], ["Zr", 0.2467, 0.408, 0.364], ["O", 0.7116, 0.9594, 0.7283], ["Al", 0.5766, 0.1554, 0.8501], ["O", 0.4549, 0.6953, 0.3319], ["Al", 0.2224, 0.2583, 0.7076], ["H", 0.327, 0.3985, 0.2569], ["H", 0.5429, 0.5989, 0.2138], ["H", 0.2434, 0.7436, 0.2312], ["H", 0.8757, 0.4099, 0.2059], ["H", 0.0706, 0.4239, 0.9147], ["H", 0.7097, 0.0597, 0.8182], ["H", 0.3836, 0.0978, 0.9056], ["H", 0.59, 0.7284, 0.8461]]}, "structure_after_r2scan": {"lattice_angstrom": [[10.97, 0.0, 0.0], [-5.485, 9.5, 0.0], [0.0, 0.0, 25.481]], "sites_fractional": [["W", 0.1521, 0.6708, 0.0626], ["S", 0.8187, 0.3369, 0.0001], ["S", 0.8162, 0.3346, 0.1219], ["W", 0.3186, 0.0042, 0.0626], ["S", 0.9861, 0.6708, 0.0004], ["S", 0.9851, 0.671, 0.1237], ["W", 0.1518, 0.1705, 0.0625], ["S", 0.8187, 0.8373, 0.0005], ["S", 0.8192, 0.8376, 0.1238], ["W", 0.319, 0.5038, 0.0624], ["S", 0.9857, 0.1701, 0.0006], ["S", 0.9849, 0.1706, 0.124], ["W", 0.4854, 0.8373, 0.0622], ["S", 0.1531, 0.505, 0.0011], ["S", 0.1522, 0.5034, 0.1238], ["W", 0.4856, 0.3378, 0.063], ["S", 0.1527, 0.0046, 0.0007], ["S", 0.1515, 0.0035, 0.1241], ["W", 0.6526, 0.6707, 0.0622], ["S", 0.3189, 0.3371, 0.001], ["S", 0.3183, 0.3372, 0.1244], ["W", 0.8187, 0.0041, 0.0621], ["S", 0.4856, 0.6705, 0.0008], ["S", 0.4858, 0.6708, 0.1239], ["W", 0.6506, 0.1693, 0.0615], ["S", 0.3186, 0.8376, 0.0009], ["S", 0.3188, 0.8373, 0.1241], ["W", 0.819, 0.5042, 0.0618], ["S", 0.4843, 0.1721, 0.0014], ["S", 0.4857, 0.1705, 0.1242], ["W", 0.9856, 0.8373, 0.062], ["S", 0.6516, 0.5036, 0.0007], ["S", 0.6537, 0.5046, 0.124], ["W", 0.9857, 0.3368, 0.0619], ["S", 0.6515, 0.003, 0.0001], ["S", 0.6519, 0.0041, 0.1236], ["Al", 0.3244, 0.2009, 0.3002], ["O", 0.0325, 0.3442, 0.8909], ["O", 0.3306, 0.858, 0.3483], ["Zr", 0.8795, 0.3428, 0.5056], ["O", 0.0652, 0.2317, 0.3804], ["O", 0.0209, 0.927, 0.3383], ["O", 0.3474, 0.1393, 0.5586], ["O", 0.9233, 0.5191, 0.4628], ["Zr", 0.9056, 0.1432, 0.7272], ["Al", 0.3545, 0.2833, 0.5903], ["O", 0.4768, 0.8581, 0.5311], ["Al", 0.5733, 0.5439, 0.6319], ["O", 0.9086, 0.6803, 0.399], ["O", 0.866, 0.5306, 0.6381], ["O", 0.0627, 0.7325, 0.3124], ["Al", 0.8002, 0.8529, 0.4608], ["O", 0.6645, 0.6072, 0.6915], ["Zr", 0.7374, 0.4193, 0.7837], ["O", 0.5285, 0.3764, 0.6134], ["O", 0.3879, 0.0117, 0.4854], ["O", 0.9587, 0.69, 0.5446], ["Al", 0.8261, 0.0825, 0.5622], ["Zr", 0.1079, 0.348, 0.6096], ["Zr", 0.4668, 0.8483, 0.7826], ["O", 0.2437, 0.2752, 0.6397], ["O", 0.0056, 0.1312, 0.5709], ["O", 0.9768, 0.7928, 0.6585], ["Zr", 0.5265, 0.5776, 0.7545], ["O", 0.5086, 0.3013, 0.3106], ["Zr", 0.0824, 0.0417, 0.4016], ["Al", 0.4858, 0.1736, 0.732], ["Zr", 0.7244, 0.3117, 0.6285], ["Al", 0.9043, 0.7397, 0.3327], ["O", 0.6365, 0.5205, 0.7991], ["Zr", 0.1429, 0.9588, 0.6965], ["O", 0.0883, 0.4652, 0.5255], ["O", 0.2667, 0.0328, 0.2833], ["O", 0.9633, 0.4799, 0.8018], ["Zr", 0.2699, 0.626, 0.5019], ["O", 0.8467, 0.3458, 0.3162], ["O", 0.1933, 0.9272, 0.4067], ["Al", 0.8388, 0.6379, 0.6839], ["O", 0.6184, 0.0179, 0.8294], ["Zr", 0.4989, 0.5305, 0.4565], ["O", 0.4404, 0.8294, 0.6276], ["O", 0.1859, 0.1296, 0.4743], ["O", 0.8826, 0.6015, 0.744], ["O", 0.1239, 0.8609, 0.7598], ["O", 0.2594, 0.3416, 0.5478], ["O", 0.2296, 0.908, 0.6286], ["O", 0.2335, 0.6706, 0.256], ["Al", 0.3042, 0.7022, 0.3198], ["Zr", 0.6159, 0.5219, 0.3076], ["Al", 0.7742, 0.5728, 0.5455], ["Al", 0.4736, 0.2889, 0.3883], ["O", 0.4759, 0.003, 0.7287], ["Zr", 0.9927, 0.529, 0.2894], ["O", 0.0745, 0.3147, 0.6885], ["O", 0.541, 0.7171, 0.8152], ["O", 0.6878, 0.0357, 0.3345], ["O", 0.6398, 0.731, 0.4303], ["Al", 0.6091, 0.9673, 0.4865], ["O", 0.4813, 0.1262, 0.3911], ["O", 0.6888, 0.6512, 0.5819], ["O", 0.0653, 0.0886, 0.7202], ["O", 0.9831, 0.2206, 0.4805], ["O", 0.8927, 0.1966, 0.7978], ["Zr", 0.3809, 0.9641, 0.5706], ["Al", 0.9119, 0.1742, 0.417], ["Zr", 0.0815, 0.698, 0.6109], ["O", 0.6677, 0.3996, 0.3873], ["O", 0.3513, 0.4102, 0.7413], ["O", 0.537, 0.917, 0.4245], ["Al", 0.3322, 0.6667, 0.6633], ["Al", 0.1953, 0.9024, 0.3305], ["Zr", 0.0979, 0.667, 0.7639], ["O", 0.7338, 0.738, 0.3317], ["O", 0.2814, 0.2059, 0.3695], ["O", 0.2753, 0.333, 0.2858], ["O", 0.7341, 0.9082, 0.5136], ["O", 0.8882, 0.2758, 0.5887], ["Al", 0.7861, 0.5237, 0.4287], ["O", 0.456, 0.6201, 0.5189], ["O", 0.7058, 0.5683, 0.4813], ["Zr", 0.6815, 0.2066, 0.3561], ["O", 0.5268, 0.5339, 0.2424], ["O", 0.234, 0.7351, 0.447], ["O", 0.5353, 0.2243, 0.7967], ["O", 0.7183, 0.1263, 0.5188], ["O", 0.449, 0.0595, 0.8931], ["O", 0.1647, 0.5255, 0.3378], ["O", 0.9697, 0.8789, 0.4655], ["Al", 0.376, 0.9375, 0.4153], ["O", 0.2131, 0.7629, 0.5468], ["O", 0.7499, 0.3069, 0.8533], ["O", 0.6474, 0.3239, 0.708], ["O", 0.2961, 0.5003, 0.4385], ["O", 0.1956, 0.5614, 0.6153], ["O", 0.7191, 0.9575, 0.6108], ["Zr", 0.5711, 0.7687, 0.5767], ["Al", 0.3535, 0.1525, 0.4891], ["O", 0.9693, 0.4823, 0.2149], ["O", 0.4557, 0.6071, 0.6318], ["Zr", 0.6091, 0.9921, 0.6713], ["O", 0.4421, 0.7133, 0.7228], ["O", 0.4568, 0.3183, 0.4595], ["Al", 0.1132, 0.2032, 0.5148], ["O", 0.4708, 0.4678, 0.3762], ["O", 0.3262, 0.1542, 0.71], ["Al", 0.9233, 0.3337, 0.8418], ["O", 0.8004, 0.2427, 0.4224], ["O", 0.2778, 0.7479, 0.8066], ["O", 0.7797, 0.1927, 0.6799], ["O", 0.8501, 0.9908, 0.4122], ["O", 0.813, 0.5724, 0.2945], ["O", 0.556, 0.1115, 0.617], ["O", 0.1798, 0.679, 0.6934], ["O", 0.7514, 0.3978, 0.5503], ["Zr", 0.0537, 0.7463, 0.4643], ["Zr", 0.6329, 0.8443, 0.3624], ["Zr", 0.2492, 0.4099, 0.3646], ["O", 0.7169, 0.9579, 0.7276], ["Al", 0.5821, 0.1549, 0.85], ["O", 0.4543, 0.6926, 0.334], ["Al", 0.2271, 0.2586, 0.7075], ["H", 0.3235, 0.3991, 0.2574], ["H", 0.549, 0.5992, 0.2139], ["H", 0.2496, 0.7423, 0.2308], ["H", 0.8831, 0.3984, 0.2052], ["H", 0.0811, 0.4237, 0.9137], ["H", 0.7168, 0.0604, 0.8174], ["H", 0.3766, 0.0817, 0.9003], ["H", 0.5909, 0.7269, 0.8473]]}, "definitions": "The barrier for holes is the channel's valence edge less the insulator's, and that for electrons is the insulator's conduction edge less the channel's. By our own rule, the glass's valence edge passes over one filled level for every 20 anions, which in oxides usually puts it 0.2 to 0.7 eV under the highest, and with nitrogen can put it further. Its conduction edge passes over up to as many empty levels that are spread over fewer than ten atoms.", "run_times": ["r²SCAN and HSE06 on the channel in our DFT code, 2 runs (3 to 12 atoms): 22 to 28 s each on 16 vCPUs (AMD EPYC, Intel Xeon).", "melt, quench and vibrations of the glass with PET-MAD, 6 runs (110 atoms): 1,083 to 4,447 s each on 4 vCPUs (AMD EPYC, Intel Xeon).", "r²SCAN relaxation of the glass in our DFT code, 6 runs (110 atoms): 102 to 348 s each on 16 vCPUs (AMD EPYC, Intel Xeon).", "levels of the glass in our DFT code, once with HSE06 and twice with dielectric-dependent PBE0, 6 runs (110 atoms): 188 to 1,112 s each on 16 vCPUs (AMD EPYC, Intel Xeon).", "melt and quench of the film with PET-MAD, 16 runs (133 atoms): 1,001 to 3,455 s each on 4 vCPUs (AMD EPYC, Intel Xeon).", "relaxation of the sheet on the film with PET-MAD and D3, 16 runs (169 atoms): 273 to 948 s each on 4 vCPUs (AMD EPYC, Intel Xeon).", "r²SCAN+rVV10 relaxation of the stack in our DFT code, 16 runs (169 atoms): 58 to 124 s each on 16 vCPUs (AMD EPYC)."]}